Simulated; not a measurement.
{"formula": "BiSe", "space_group": "P-3m1", "property": "phonon spectrum", "method": {"name": "harmonic phonons by finite displacements in r²SCAN+rVV10", "program": "The DFT code for the forces and phonopy 4.13 for the interpolation, with our own scripts for the force constants and sums", "known_error": "In our tests on crystals that r²SCAN makes metals without moments, the entropy at 298 K was typically 2% from the measured one and at worst 13% too low (13 crystals), the highest optical frequency at Γ, without any longitudinal shift, typically 4% and at worst 14% (14), and the zone's boundary wasn't tested."}, "notes": ["The force constants are from frozen waves at 4 distinct wavevectors, on a superlattice that is at least 8 Å across. One 10.5 Å across wasn't run, since it might have passed our limits on one calculation's memory, time or number of runs. The softest waves were calculated again with more k-points.", "The electrons are smeared by 0.15 eV, which weakens any anomaly that comes from the Fermi surface.", "The sums over the modes are given whether or not the crystal survives to each temperature, and leave out anharmonicity, thermal expansion and the electrons' part.", "The k-points can move a metal's low modes far: in our tests a denser mesh raised one by half in one metal, and made a large imaginary one real in another.", "An instability that the Fermi surface causes between the calculated wavevectors could be missed, as could a weak one to a uniform strain.", "The Debye temperature is that of a Debye spectrum with the same mean frequency, and can lie far from the usual one, which rests on the sound waves.", "The dispersion's lines are in the reciprocal axes of the conventional cell, and run from Γ up to the wave that doubles the primitive cell. A point with * is interpolated, which is least sure for the lowest branches, and can make a real mode imaginary. On a superlattice under 10 Å across, a low mode with * can be off by half or more, as one was in our test of HfVGe.", "The vibrations are calculated without spin–orbit coupling, which can shift them with such heavy atoms."], "caution": "Some of these results are doubtful; see the notes after them.", "values": {"has_imaginary_modes": false, "highest_frequency_cm-1": 175, "optical_frequencies_at_gamma_cm-1": [16, 16, 21, 21, 24, 28, 39, 39, 40, 40, 67, 70, 78, 78, 86, 86, 104, 104, 129, 129, 130, 131, 131, 135, 135, 138, 138, 147, 155, 161, 170, 174, 175], "frequencies_at_zone_boundary_cm-1": {"A": [10, 10, 11, 11, 14, 15, 21, 21, 31, 39, 39, 40, 40, 66, 70, 80, 80, 84, 84, 104, 104, 128, 129, 129, 131, 131, 135, 135, 138, 138, 152, 155, 165, 168, 174, 175], "M": [33, 37, 42, 42, 45, 46, 47, 54, 54, 55, 55, 70, 70, 83, 88, 88, 88, 90, 90, 113, 115, 119, 120, 123, 123, 128, 130, 130, 130, 133, 140, 142, 152, 152, 157, 160], "L": [33, 37, 42, 43, 45, 46, 47, 54, 54, 54, 55, 69, 71, 83, 87, 88, 88, 89, 90, 113, 115, 119, 120, 122, 123, 128, 128, 130, 132, 133, 140, 142, 151, 152, 157, 160]}, "dispersion_cm-1": {"(ζ, 0, 0)": {"ζ = 0": [0, 0, 0, 16, 16, 21, 21, 24, 28, 39, 39, 40, 40, 67, 70, 78, 78, 86, 86, 105, 105, 129, 129, 130, 131, 131, 135, 135, 138, 138, 147, 155, 161, 170, 174, 175], "ζ = 1/4*": [20, 28, 33, 35, 42, 42, 43, 44, 44, 48, 51, 61, 62, 79, 80, 101, 103, 106, 107, 109, 115, 117, 120, 122, 123, 125, 127, 129, 133, 134, 136, 141, 153, 157, 159, 161], "ζ = 1/2": [33, 37, 42, 42, 45, 46, 47, 54, 54, 55, 55, 70, 70, 83, 88, 88, 88, 90, 90, 113, 115, 119, 120, 123, 123, 128, 130, 130, 130, 133, 140, 142, 152, 152, 157, 160]}, "(ζ, ζ, 0)": {"ζ = 0": [0, 0, 0, 16, 16, 21, 21, 24, 28, 39, 39, 40, 40, 67, 70, 78, 78, 86, 86, 105, 105, 129, 129, 130, 131, 131, 135, 135, 138, 138, 147, 155, 161, 170, 174, 175], "ζ = 1/3*": [37, 37, 46, 46, 46, 47, 53, 61, 61, 66, 67, 79, 79, 93, 93, 110, 110, 110, 111, 111, 111, 118, 122, 122, 123, 124, 124, 125, 125, 128, 128, 130, 139, 139, 146, 146], "ζ = 1/2": [33, 37, 42, 42, 45, 46, 47, 54, 54, 55, 55, 70, 70, 83, 88, 88, 88, 90, 90, 113, 115, 119, 120, 123, 123, 128, 130, 130, 130, 133, 140, 142, 152, 152, 157, 160]}, "(0, 0, ζ)": {"ζ = 0": [0, 0, 0, 16, 16, 21, 21, 24, 28, 39, 39, 40, 40, 67, 70, 78, 78, 86, 86, 105, 105, 129, 129, 130, 131, 131, 135, 135, 138, 138, 147, 155, 161, 170, 174, 175], "ζ = 1/4*": [6, 6, 7, 14, 14, 20, 21, 21, 30, 39, 39, 40, 40, 67, 70, 79, 79, 85, 85, 104, 104, 129, 129, 129, 131, 131, 135, 135, 138, 138, 150, 155, 162, 169, 174, 175], "ζ = 1/2": [10, 10, 11, 11, 14, 15, 21, 21, 31, 39, 39, 40, 40, 66, 70, 80, 80, 84, 84, 104, 104, 128, 129, 129, 131, 131, 135, 135, 138, 138, 152, 155, 165, 168, 174, 175]}}, "density_of_states": {"bin_width_cm-1": 10, "percent_of_modes": [0, 1, 3, 6, 13, 7, 4, 3, 5, 4, 8, 8, 17, 8, 5, 6, 2, 0]}, "mean_frequency_cm-1": 95, "mean_frequency_by_element_cm-1": {"Bi": 73, "Se": 117}, "debye_temperature_of_the_mean_frequency_K": 183, "widest_gap_cm-1": 0, "zero_point_energy_meV_per_atom": 17.7, "vibrational_free_energy_meV_per_atom": {"50 K": 16, "100 K": 7, "200 K": -25, "298 K": -69, "600 K": -248, "1000 K": -545}, "vibrational_entropy_J_per_K_mol_atoms": {"50 K": 9.9, "100 K": 22.3, "200 K": 38.0, "298 K": 47.7, "600 K": 64.9, "1000 K": 77.6}, "isochoric_heat_capacity_J_per_K_mol_atoms": {"50 K": 14.1, "100 K": 21.0, "200 K": 23.8, "298 K": 24.4, "600 K": 24.8, "1000 K": 24.9}, "isochoric_specific_heat_at_298_K_J_per_g_K": 0.17, "mean_on_site_force_constant_N_per_m": {"Bi": 83, "Se": 68}, "rms_displacement_along_one_axis_at_298_K_Å": {"Bi": 0.124, "Se": 0.107}, "rms_displacement_along_one_axis_at_0_K_Å": {"Bi": 0.038, "Se": 0.045}, "rms_displacement_by_axis_at_298_K_Å": {"Bi": {"c": 0.143, "perpendicular to c": 0.114}, "Se": {"c": 0.117, "perpendicular to c": 0.101}}}, "measured": ["Measured: heat capacity 27.75 J/(K·mol of atoms) (298.15 K).", "Measured: heat capacity 55.5 J/(mol K), or 27.75 J/(K·mol of atoms) (298.15 K).", "Measured: heat capacity 55.5 J/(mol K) (298.15 K).", "Measured: highest zone-centre phonon 156 cm⁻¹ (single crystal, Raman at room temperature).", "Measured: standard entropy 106 J/(mol K) (powder, 298 K, EMF of concentration cells).", "Measured: standard entropy 101.2 J/(mol K) (298.15 K, heat capacity integration)."], "structure": {"cell": {"a": 4.211, "c": 23.486}, "sites": [["Bi", "2c", 0, 0, 0.1227], ["Bi", "2d", "1/3", "2/3", 0.2838], ["Bi", "2d", "1/3", "2/3", 0.5375], ["Se", "2c", 0, 0, 0.3495], ["Se", "2d", "1/3", "2/3", 0.0585], ["Se", "2d", "1/3", "2/3", 0.7958]], "relaxed_in": "r²SCAN+rVV10", "starting_structure": "a calculated one from the Materials Project"}, "ground_state": {"method": "r²SCAN+rVV10", "program": "dft", "energy_above_hull_meV_per_atom": 5, "magnetic_order": "none"}, "notes_on_the_results": {"notes": ["The zone's boundary is listed only where a wave doubles the cell. The softest mode there has 80% of its kinetic energy on Bi and 20% on Se, and moves the atoms mostly perpendicular to c. Bi moves furthest.", "The spectrum has no gap wider than 6 cm⁻¹.", "The displacements are rough, since they rest on long waves that slide layers, chains or molecules past one another.", "It's calculated as a metal, without LO–TO splitting, so if the real crystal has a gap, the top of each band of modes may be too low.", "The remaining notes are on the crystal's structure and ground state.", "Learned potentials relaxed some other structures of this formula and put them higher, and DFT didn't calculate them, so one may still be lower.", "The ground state's bands, in r²SCAN+rVV10, touch or overlap only slightly, and that functional can close a real gap."]}, "run_times": {"this_property": ["r²SCAN+rVV10 single point, 50 runs: from 10 s (12 atoms, 288 k-points) to 5.3 min (24 atoms, 512 k-points) on 16 vCPUs, summing to 1.7 h.", "phonopy, phonon spectrum and thermal properties from given force constants (12 atoms): 2 s on 4 vCPUs (Intel Xeon).", "phonopy, phonon density of states from given force constants (12 atoms): 1 s on 4 vCPUs (Intel Xeon).", "phonopy, phonon dispersion from given force constants (12 atoms): 1 s on 4 vCPUs (Intel Xeon).", "Together these used 28 vCPU-hours."]}}